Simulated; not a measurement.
{"formula": "GeAsSe", "space_group": "Pnna", "property": "band gap's change with temperature", "method": {"name": "the non-adiabatic theory of Allen, Heine and Cardona, with r²SCAN's electrons and harmonic phonons from displaced atoms in a supercell", "program": "VASP 6.6.1, with our DFT code for the Born charges, the electronic permittivity and the expansion's effect on the gap; UPET 0.3.1 for the learned potentials; phonopy 4.13.0 to test the phonons; and our own scripts for the force constants, the longest polar waves, Fröhlich's estimate and the expansion", "known_error": "In our tests on tetrahedral group IV, III–V and II–VI semiconductors, 12 slopes near 300 K were typically 12% off measurement, mostly too gentle, and 15 zero-point shifts 40% off (most against the values in Miglio et al., arXiv:2011.12765), mostly too large in size, but other crystals may err far more: in LiH the method missed nearly all of the gap's measured fall from 0 to 300 K."}, "notes": ["The thermal expansion is by the quasi-harmonic approximation to first order, in the learned potential PET-MAD, on a structure that the potential relaxed and DFT didn't. Its strains are put on the cell that is given, and DFT gives their effect on the gap.", "That expansion may be far off, as the learned potential that gives it has no dispersion, which layers, chains and molecules need.", "The phonons were calculated in one supercell, of 48 atoms and with one wave vector for its electrons, and interpolated to a mesh of 14×8×8, with a correction for longer polar waves.", "Each shift, and each change of the cell, is from the static crystal, whose atoms are at rest. A band edge's shift is positive upward in energy. The edges' wave vectors are the ground state's, and a real or warm crystal may order its valleys otherwise. Excitons, spin–orbit coupling and the phonons' anharmonicity are left out.", "The vibrations are calculated without rVV10, in the cell that was relaxed with it.", "In our tests on layered HfS₂ and MoSe₂, the gap's fall from 0 to 300 K at a fixed lattice was a fifth and a half of the measured one (PMC9502516 and PMC8978178), and the expansion made both misses larger.", "Fröhlich's binding, αħω, is what the field of the polar phonons alone would give a carrier at its band edge, and is only for comparison. Its mass is the square of the mean of √m over directions and over the edge's bands, a polar phonon's energy from the edge.", "A band edge's k is in the reciprocal vectors of the cell that is given.", "The remaining notes are on the crystal's structure and ground state.", "The gap in r²SCAN+rVV10 is typically 20 to 30% too narrow, by our tests."], "caution": "Some of these results are doubtful; see the notes after them.", "structure": {"cell": {"a": 5.085, "b": 10.188, "c": 11.907}, "sites": [["Ge", "4c", 0.25, 0, 0.2343], ["Ge", "4d", 0.7052, 0.25, 0.25], ["As", "8e", 0.0785, 0.5855, 0.8688], ["Se", "8e", 0.0716, 0.6566, 0.39]], "relaxed_in": "r²SCAN+rVV10", "starting_structure": "a measured one from the Crystallography Open Database"}, "values": {"slope_at_300_K_meV_per_K": null, "zero_point_shift_meV": null, "shift_at_300_K_meV": null}, "ground_state": {"method": "r²SCAN+rVV10", "program": "our DFT code", "energy_above_hull_meV_per_atom": 0, "band_gap_eV": 1.81, "magnetic_order": "none"}, "notes_on_the_results": {"notes": ["No value is given.", "In r²SCAN a phonon branch is imaginary or nearly so between the wave vectors that were calculated.", "Either the crystal is close to a distortion or the interpolation fails, and harmonic averages can't be trusted.", "The run's numbers follow all the same, and may be far off.", "At a fixed lattice, zero-point motion moves the valence edge (at a point near k = (0.29, 0, 0)) by +33 meV and the conduction edge (at a point near k = (0.26, 0.35, 0.5)) by −51, and so the gap by −85.", "At 300 K these are +97, −159 and −256 meV.", "For comparison, the long-range field of polar phonons alone would bind a hole by 10 meV (α = 0.62, with ⟨√m⟩² = 0.92 electron masses), and an electron by 7 meV (α = 0.45, with ⟨√m⟩² = 0.49 electron masses).", "That is Fröhlich's αħω, with ε∞ = 8.7, ε₀ = 10.8 and a mean polar phonon of 16 meV.", "The phonons' mean energy is 21 meV.", "The atoms' root mean square displacements along one axis at 0 and 300 K are, in pm: Ge 4.4 and 12.9; As 4.5 and 13.2; Se 5.0 and 15.0.", "The crystal distorts, or has imaginary modes at rest or under a slight strain, in the learned potential PET-OMAD, which relaxes the structure in place of DFT.", "The expansion changes the volume by +0.27% at 0 K and +1.55% at 300 K, by which temperature it has changed a by +0.25%, b by +0.06% and c by +1.24%.", "That would move the gap by −2 meV at 0 K and +28 meV at 300 K, with a slope of +0.095 meV/K.", "At a fixed lattice, the gap changes by −0.753 meV/K near 300 K.", "With that expansion, which is itself unsure, the gap's shifts at 0 and 300 K would be −87 and −228 meV, with a slope of −0.657 meV/K.", "None of these shifts is settled.", "Halving that mesh moves the shifts at 0 and 300 K by 9 and 2 meV, and the slope by 0.03 meV/K.", "The conduction edge's shift was taken 0.07 Å⁻¹ from it, at the nearest point that the sums' meshes hold, which makes it less sure.", "Some phonons come out imaginary or next to zero from the interpolation, and the imaginary ones are left out.", "A second run, in a wider supercell, could outlast the 20 hours that a run is given here.", "In VASP's runs for the vibrations, the gap between the wave vectors of the ground state's edges is 1.81 eV before any shift.", "The modes that slide and bend the layers are therefore rough, and so is the slope, which they feed."]}, "run_times": {"this_property": ["Our DFT code, r²SCAN single point (24 atoms, 36 k-points): 28 s on 4 vCPUs (AMD EPYC).", "Our DFT code, r²SCAN DFPT permittivity and Born charges with their ground state (24 atoms, 36 k-points, further k-points of its own for the field's response): 82 s on 16 vCPUs (AMD EPYC).", "The learned potential PET-OMAD, relaxation, and quasi-harmonic phonons in supercells (24-atom unit cell): 4.0 min on 4 vCPUs (Intel Xeon).", "The learned potential PET-MAD, relaxation, and quasi-harmonic phonons in supercells (24-atom unit cell): 6.8 min on 4 vCPUs (AMD EPYC).", "Our DFT code, r²SCAN+rVV10 single point, 4 runs (24 atoms, 72 k-points): 12 to 15 s each on 16 vCPUs (AMD EPYC), summing to 55 s.", "Our DFT code, r²SCAN+rVV10 single point with band energies, 7 runs (24 atoms, 16 k-points): from 10 s (bands at 16 k-points) to 20 s (bands at 35 k-points) on 16 vCPUs (AMD EPYC), summing to 1.9 min.", "Our DFT code, r²SCAN+rVV10 single point with band energies, 4 runs (24 atoms, 16 k-points): from 21 s to 27 s (both of those: bands at 4 k-points) on 4 vCPUs (AMD EPYC), summing to 93 s."]}}